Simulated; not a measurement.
{"formula": "TaNb3Mn8", "space_group": "P1", "property": "plasma frequency and Fermi velocity", "method": {"name": "r²SCAN", "program": "The DFT code and BoltzTraP2 26.3.1", "known_error": "In our tests on 28 metals, its plasma frequencies missed the measured ones by 13% in the median and were mostly too high, most of all in the magnets Fe and FeSn, at 1.7 and 2.6 times the measured."}, "notes": ["BoltzTraP2 interpolated the bands from 1622 irreducible k-points. The sums over the Fermi surface are at 300 K, without spin–orbit coupling. The plasma frequency is Drude's, unscreened. All electrons are taken to have one mean free path λ, which isn't calculated. Correlations that make electrons heavier are left out.", "These are the figures of the magnetic order that is given, and can change much with that order.", "The remaining notes are on the crystal's structure and ground state.", "r²SCAN can give a metal moments that are too large, or that the real one lacks, and can choose the wrong order."], "caution": "The crystal's structure or ground state is in some doubt; see the notes after the results.", "structure": {"cell": {"a": 5.002, "b": 5.005, "c": 8.041, "alpha": 89.98, "beta": 89.96, "gamma": 60.05}, "sites": [["Ta", "1a", 0, 0, 0], ["Nb", "1a", 0.0006, 0.0004, 0.6308], ["Nb", "1a", 0.6673, 0.6672, 0.5003], ["Nb", "1a", 0.6675, 0.6668, 0.1298], ["Mn", "1a", 0.1453, 0.1396, 0.3149], ["Mn", "1a", 0.1504, 0.6574, 0.3147], ["Mn", "1a", 0.3312, 0.3339, 0.065], ["Mn", "1a", 0.3335, 0.3339, 0.5651], ["Mn", "1a", 0.4743, 0.0099, 0.8159], ["Mn", "1a", 0.48, 0.5128, 0.8165], ["Mn", "1a", 0.6592, 0.1544, 0.314], ["Mn", "1a", 0.952, 0.5271, 0.8158]], "relaxed_in": "r²SCAN", "starting_structure": "a calculated one from the Open Quantum Materials Database"}, "values": {"plasma_frequency_eV": 1.85, "rms_fermi_velocity_1e5_m_per_s": 1.59, "resistivity_times_mean_free_path_1e-16_ohm_m2": 25.3, "lowest_plasma_frequency_eV": 1.62, "highest_plasma_frequency_eV": 2.22, "resistivity_times_mean_free_path_along_best_axis_1e-16_ohm_m2": 19.5, "resistivity_times_mean_free_path_along_worst_axis_1e-16_ohm_m2": 30.0, "spin_polarisation_of_current_percent": -1}, "ground_state": {"method": "r²SCAN", "program": "dft", "energy_above_hull_meV_per_atom": 28, "magnetic_order": "ferrimagnetic", "kind_of_order_is_decided_in_this_method": false}, "notes_on_the_results": {"notes": ["The plasma frequency is 2.22 eV along c, 1.65 at 5° from [1−10] and 1.62 at 5° from [110], with a root mean square of 1.85.", "The resistivity times λ is 19.5 × 10⁻¹⁶ Ω m² at 2° from the normal to the ab plane, 29.5 at 7° from the normal to the bc plane and 30.0 at 7° from b, with a harmonic mean of 25.3.", "The mean plasma frequency is 1.30 eV for the majority spin and 1.31 eV for the minority spin, which add in squares. In these sums the two spins have 0.47 and 0.28 states per eV and atom, with root-mean-square velocities of 1.42 and 1.84 × 10⁵ m/s. With one relaxation time, the current's spin polarisation is 1%, in favour of the minority spin.", "The remaining notes are on the crystal's structure and ground state.", "The crystal's relaxation began in space group P3m1 with 12 atoms in the primitive cell, and didn't keep that symmetry.", "The magnetic order is undecided, since the runs disagree on how the lowest states rank.", "Against the structure on which the magnetic orders were first compared, the lowest one's relaxation strains the crystal by up to 2.0% and shifts atoms by up to 0.14 Å."]}, "run_times": {"this_property": ["r²SCAN single point with band energies, 9 runs (12 atoms, 700 k-points, spin-polarised): from 1.8 min (bands at 319 k-points) to 2.9 min (bands at 217 k-points) on 16 vCPUs, summing to 20 min.", "BoltzTraP2, band interpolation and Boltzmann transport, 3 runs (12 atoms): from 7 s (18 bands, 217 irreducible k-points) to 17 s (19 bands, 1,622 irreducible k-points) on 4 vCPUs, summing to 32 s.", "Together these used 5.5 vCPU-hours."]}}